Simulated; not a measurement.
{"material": "amorphous SiO₂/largely crystalline HfO₂ with an oxide layer of Gd, at 3.6×10¹⁴ cations/cm²", "family": "thinner and thicker dipole layers between amorphous silica and largely crystalline hafnia", "design": {"dopant": "Gd", "codopant": null, "share": 50, "cations": 4}, "added_cations_1e14_per_cm2": {"Gd": 3.63}, "method": "Learned potentials made this structure. NEP89 quenched the two films, and PET-MAD relaxed them, and then, with every mass set to 25 u, melted the middle of the stack at 5000 K, held it at 3200 K for 4.5 ps, cooled it to 1400 K in 9 ps and then to 100 K, and relaxed it. r²SCAN in VASP at 420 eV (PAW, Γ point, dipole correction) then relaxed it for up to 12 steps, towards 0.12 eV/Å. Atoms tagged 0 stayed where the potentials put them, and those tagged 2 moved as one body. A threshold shift is the vacuum step of a blank, which is the same stack with a layer of HfO₂, less this stack's. The learned potential is poor for open 4f shells, so it melted Y in place of Gd, and only the DFT relaxation tells the two apart. There Gd is trivalent, with its 4f electrons held in the core, so their levels are left out of the gap. Our DFT code has no PAW file of Eu, Gd or Yb with 4f in the core, so VASP calculated these cells. The undoped ones are our DFT code's. The blank's layer has as many cations as this one. What HSE06 adds to the blank is taken from a blank with eight. No cell was tested for whether bonds still join the silica to the hafnia.", "check_against_measurements": "At this dose the method failed its check. With La, Al and Y, mean shifts from the blank were 0.165 V off, where predicting no shift gives 0.166, though the three came out in the measured order. From the stack with no layer, which wasn't the check's zero, they were 0.05 V off. The measured values were interpolated or scaled from other doses, and the other elements and quantities are unchecked at this one. Measured with Gd alone, in other stacks: about −0.35 V from a cap of unknown dose, though +0.11 V without the gate's silicon overlayer (Caraveo-Frescas et al., Applied Physics Letters, 2012).", "limits": "There is no silicon channel, gate metal or fixed charge, and the layer was put at the interface by hand. The potentials have no explicit long-range electrostatics. PET-MAD's energies favour large dipoles more than r²SCAN's do, so it probably exaggerates differences between layers. The slab's free faces can set its gap. The melt's height is fixed by an assumed volume for each oxide, which the added thickness mostly repeats.", "note": "This is one small glass. Its step scatters from glass to glass by 0.6 to 1.2 V, depending on the layer, so only the mean of many is a prediction. A state's shares are of its weight inside VASP's PAW spheres, and another division would give other shares.", "zero_of_the_shifts": "The blank only adds HfO₂ to HfO₂, which should shift nothing, yet its vacuum step lies 0.21 ± 0.05 V from that of the stack with no layer, for an unknown cause. So the zero of these shifts is unsure by about that much, and those from the blank were mostly more negative than the measured ones.", "threshold_shift_of_all_cells_V": {"mean": -0.266, "standard_error": 0.08, "cells": 127, "mean_from_the_stack_with_no_layer": -0.051}, "r2SCAN": {"vacuum_step_hafnia_less_silica_eV": -2.043, "slab_gap_eV": 4.338, "highest_filled_state_shares": {"O": 0.96, "Si": 0.01, "Hf": 0.01, "Gd": 0.02}, "lowest_empty_state_shares": {"O": 0.14, "Si": 0.0, "Hf": 0.86, "Gd": 0.0}, "threshold_shift_V": 1.38, "largest_force_left_eV_per_angstrom": 0.115, "dopants": {"Gd": {"effective_coordination_number": 5.19, "oxygen_bond_angstrom": 2.276, "share_of_its_oxygens_on_Si": 0.61, "share_of_its_oxygens_on_Hf": 0.67}}, "Si_O_Si_bridges": 42, "oxygens_on_one_Si": 12, "O_O_bonds": 0}, "structure_from_the_learned_potentials": {"cell_angstrom": [10.5, 10.5, 28.0], "elements": "O O O O O O O O O Si O O Si Si O Si Si Si O O O O O O O Si O O O O O Si O O O O O O O O O O Si Si Si O Si O O O Si O O O Si Si O O Si Si Si O Si O Si Si O O Si O Si Si O Hf O O Hf Hf Hf O O Hf Hf O O O O Hf O O O O Hf Hf Hf Hf Hf O O O O Hf Hf O O O Hf O Hf O O O Hf Hf O O Hf O O Hf O Hf O O O Hf Hf O O O O O O Hf O O O O O O O O O O Gd O O O Gd Gd Gd O O O", "tags": "0110111011010100010100100010011100100001110011011111110100010000010011112111221212211112112211111122211222221222112122222212122111112212221211111111111111", "positions_angstrom": [[2.528, 2.356, 7.794], [2.721, 7.953, 10.881], [8.999, 10.292, 10.639], [9.384, 2.866, 5.521], [2.468, 1.554, 12.478], [0.128, 4.055, 11.912], [9.363, 9.982, 13.18], [5.701, 1.542, 8.179], [3.927, 2.298, 10.257], [1.471, 7.488, 9.974], [9.777, 0.232, 5.79], [1.022, 6.086, 10.651], [1.121, 2.605, 8.568], [6.541, 1.528, 12.113], [4.651, 5.591, 5.251], [5.046, 5.304, 8.405], [5.757, 1.38, 6.566], [9.154, 9.011, 9.664], [10.267, 6.33, 7.606], [8.22, 1.693, 12.502], [6.161, 8.542, 7.908], [0.676, 4.146, 8.411], [4.143, 9.22, 12.718], [8.3, 8.687, 6.239], [2.06, 7.514, 8.391], [2.782, 2.344, 6.175], [5.551, 2.103, 13.178], [6.246, 7.569, 5.465], [6.214, 5.723, 7.373], [9.208, 6.235, 12.302], [0.061, 8.31, 10.071], [10.102, 5.467, 11.221], [2.756, 3.814, 5.487], [6.211, 10.37, 6.092], [6.465, 2.043, 10.603], [10.495, 1.789, 7.726], [9.468, 9.701, 8.245], [2.093, 6.323, 6.082], [4.251, 1.66, 5.953], [5.225, 8.898, 10.363], [1.36, 1.997, 10.05], [7.771, 8.1, 9.797], [6.706, 8.83, 6.411], [8.045, 3.649, 6.107], [3.815, 9.125, 11.124], [0.195, 7.749, 13.922], [3.29, 5.213, 6.07], [8.541, 8.386, 15.136], [0.334, 2.444, 14.145], [5.274, 6.562, 9.452], [2.679, 1.474, 10.896], [5.516, 3.99, 9.182], [6.778, 10.372, 12.106], [0.282, 10.026, 15.273], [1.117, 7.121, 7.12], [4.274, 8.865, 14.288], [1.428, 1.684, 5.526], [7.371, 4.934, 5.279], [9.78, 4.975, 8.372], [10.47, 3.882, 13.501], [6.162, 5.963, 5.768], [6.855, 2.518, 6.13], [9.676, 9.382, 6.674], [8.59, 4.231, 7.547], [10.389, 1.69, 6.094], [6.143, 7.971, 9.407], [3.717, 4.89, 7.6], [0.492, 8.458, 6.429], [8.391, 0.077, 12.067], [9.23, 5.194, 9.864], [5.344, 2.43, 9.506], [9.853, 9.039, 14.39], [3.55, 9.092, 22.749], [3.577, 4.169, 16.975], [7.136, 3.105, 15.643], [5.726, 8.558, 14.911], [1.801, 2.691, 22.319], [1.802, 7.94, 22.317], [1.585, 6.735, 15.078], [7.053, 6.651, 22.686], [7.381, 2.651, 18.534], [3.55, 5.276, 21.218], [5.302, 7.939, 22.317], [3.236, 7.668, 14.624], [8.93, 4.037, 14.006], [4.699, 8.285, 17.618], [7.074, 5.48, 19.085], [0.055, 0.026, 21.218], [10.198, 8.05, 18.769], [3.327, 2.858, 15.474], [0.049, 3.842, 22.742], [5.3, 9.406, 20.929], [1.502, 1.749, 18.604], [5.577, 1.447, 18.692], [5.403, 6.75, 18.541], [0.256, 9.403, 17.366], [7.008, 4.198, 17.262], [7.268, 7.839, 17.856], [0.052, 6.652, 22.685], [3.553, 1.402, 22.691], [1.802, 4.155, 20.927], [7.01, 9.31, 16.286], [3.569, 9.841, 17.299], [8.804, 9.41, 20.925], [1.804, 1.429, 20.737], [8.805, 6.681, 20.731], [8.801, 2.689, 22.312], [0.052, 9.093, 22.743], [8.829, 1.217, 18.633], [7.049, 3.84, 22.738], [5.298, 1.427, 20.731], [7.053, 1.4, 22.682], [8.82, 6.629, 18.498], [1.599, 6.678, 18.491], [5.301, 6.678, 20.734], [2.124, 8.615, 18.003], [5.3, 2.69, 22.312], [8.801, 4.158, 20.924], [8.807, 1.43, 20.729], [0.051, 5.275, 21.217], [1.804, 6.677, 20.734], [7.052, 0.024, 21.216], [0.124, 0.165, 19.125], [3.552, 3.843, 22.745], [3.07, 10.428, 10.545], [7.051, 5.275, 21.217], [3.552, 0.025, 21.223], [0.06, 5.49, 19.043], [5.477, 0.245, 17.047], [5.349, 5.413, 17.001], [3.535, 5.873, 19.012], [3.654, 0.492, 18.992], [1.804, 9.404, 20.925], [8.803, 7.942, 22.314], [7.049, 0.178, 19.168], [3.551, 6.65, 22.689], [0.052, 1.401, 22.689], [5.299, 4.157, 20.923], [0.402, 7.413, 16.523], [7.052, 9.091, 22.742], [8.844, 10.3, 17.186], [1.801, 0.535, 17.024], [8.484, 5.506, 16.768], [7.208, 0.429, 15.107], [8.718, 1.918, 14.746], [2.647, 3.29, 18.402], [3.687, 10.199, 15.143], [5.176, 2.92, 17.398], [8.965, 6.179, 14.446], [2.059, 1.246, 14.528], [5.413, 1.774, 15.283], [2.283, 5.715, 16.714], [0.7, 5.128, 14.297], [10.264, 2.433, 17.94]]}, "structure_after_r2SCAN": {"cell_angstrom": [10.5, 10.5, 28.0], "elements": "O O O O O O O O O Si O O Si Si O Si Si Si O O O O O O O Si O O O O O Si O O O O O O O O O O Si Si Si O Si O O O Si O O O Si Si O O Si Si Si O Si O Si Si O O Si O Si Si O Hf O O Hf Hf Hf O O Hf Hf O O O O Hf O O O O Hf Hf Hf Hf Hf O O O O Hf Hf O O O Hf O Hf O O O Hf Hf O O Hf O O Hf O Hf O O O Hf Hf O O O O O O Hf O O O O O O O O O O Gd O O O Gd Gd Gd O O O", "tags": "0110111011010100010100100010011100100001110011011111110100010000010011112111221212211112112211111122211222221222112122222212122111112212221211111111111111", "positions_angstrom": [[2.528, 2.356, 7.794], [2.728, 8.005, 10.902], [9.05, 10.268, 10.678], [9.384, 2.866, 5.521], [2.538, 1.663, 12.477], [0.193, 4.131, 11.946], [9.395, 10.085, 13.241], [5.701, 1.542, 8.179], [3.972, 2.312, 10.248], [1.505, 7.51, 9.968], [9.777, 0.232, 5.79], [1.094, 6.079, 10.599], [1.121, 2.605, 8.568], [6.648, 1.658, 12.107], [4.651, 5.591, 5.251], [5.046, 5.304, 8.405], [5.757, 1.38, 6.566], [9.168, 9.008, 9.668], [10.267, 6.33, 7.606], [8.331, 1.784, 12.472], [6.161, 8.542, 7.908], [0.676, 4.146, 8.411], [4.194, 9.3, 12.739], [8.3, 8.687, 6.239], [2.06, 7.514, 8.391], [2.782, 2.344, 6.175], [5.698, 2.318, 13.163], [6.246, 7.569, 5.465], [6.214, 5.723, 7.373], [9.312, 6.346, 12.25], [0.069, 8.288, 10.055], [10.174, 5.505, 11.192], [2.756, 3.814, 5.487], [6.211, 10.37, 6.092], [6.532, 2.086, 10.575], [10.495, 1.789, 7.726], [9.468, 9.701, 8.245], [2.093, 6.323, 6.082], [4.251, 1.66, 5.953], [5.24, 8.915, 10.378], [1.382, 2.021, 10.057], [7.774, 8.113, 9.804], [6.706, 8.83, 6.411], [8.045, 3.649, 6.107], [3.838, 9.166, 11.148], [0.243, 7.872, 13.987], [3.29, 5.213, 6.07], [8.659, 8.576, 15.274], [0.431, 2.604, 14.201], [5.266, 6.576, 9.445], [2.713, 1.524, 10.893], [5.538, 4.005, 9.181], [6.83, 10.491, 12.148], [0.389, 10.216, 15.276], [1.117, 7.121, 7.12], [4.356, 8.972, 14.317], [1.428, 1.684, 5.526], [7.371, 4.934, 5.279], [9.78, 4.975, 8.372], [10.534, 4.018, 13.539], [6.162, 5.963, 5.768], [6.855, 2.518, 6.13], [9.676, 9.382, 6.674], [8.59, 4.231, 7.547], [10.389, 1.69, 6.094], [6.145, 7.981, 9.41], [3.717, 4.89, 7.6], [0.492, 8.458, 6.429], [8.451, 0.152, 12.086], [9.258, 5.19, 9.878], [5.384, 2.445, 9.498], [9.946, 9.188, 14.455], [3.652, 9.388, 22.744], [3.682, 4.389, 17.006], [7.299, 3.244, 15.737], [5.823, 8.655, 14.924], [1.904, 2.987, 22.314], [1.904, 8.236, 22.311], [1.671, 6.866, 15.095], [7.155, 6.947, 22.68], [7.478, 2.918, 18.574], [3.653, 5.572, 21.213], [5.404, 8.235, 22.312], [3.321, 7.766, 14.635], [8.983, 4.149, 14.016], [4.737, 8.475, 17.567], [7.152, 5.721, 19.093], [0.157, 0.322, 21.213], [10.164, 8.358, 18.676], [3.408, 3.09, 15.514], [0.151, 4.138, 22.737], [5.402, 9.702, 20.924], [1.635, 1.994, 18.623], [5.686, 1.687, 18.697], [5.491, 6.99, 18.53], [0.359, 9.686, 17.375], [7.099, 4.428, 17.289], [7.301, 8.077, 17.892], [0.154, 6.948, 22.68], [3.655, 1.698, 22.686], [1.904, 4.452, 20.922], [7.056, 9.501, 16.276], [3.655, 10.066, 17.346], [8.906, 9.706, 20.92], [1.906, 1.725, 20.732], [8.907, 6.977, 20.726], [8.904, 2.985, 22.307], [0.154, 9.39, 22.738], [8.948, 1.523, 18.631], [7.151, 4.136, 22.733], [5.4, 1.723, 20.726], [7.155, 1.696, 22.677], [8.881, 6.879, 18.51], [1.711, 6.954, 18.459], [5.404, 6.974, 20.728], [2.2, 8.928, 18.159], [5.402, 2.986, 22.307], [8.903, 4.455, 20.919], [8.909, 1.726, 20.724], [0.153, 5.571, 21.212], [1.906, 6.974, 20.728], [7.154, 0.32, 21.211], [0.213, 0.441, 19.127], [3.654, 4.139, 22.74], [3.082, 10.466, 10.582], [7.153, 5.572, 21.212], [3.654, 0.321, 21.217], [0.159, 5.821, 19.048], [5.568, 0.458, 17.083], [5.44, 5.635, 17.012], [3.628, 6.128, 19.014], [3.769, 0.733, 19.021], [1.906, 9.7, 20.92], [8.905, 8.238, 22.308], [7.179, 0.459, 19.173], [3.653, 6.947, 22.684], [0.154, 1.697, 22.684], [5.401, 4.453, 20.917], [0.696, 7.733, 16.563], [7.154, 9.388, 22.737], [8.965, 10.706, 17.104], [1.916, 0.777, 17.035], [8.557, 5.747, 16.795], [7.208, 0.548, 15.057], [8.833, 1.981, 14.809], [2.83, 3.49, 18.46], [3.791, 10.303, 15.184], [5.292, 3.161, 17.414], [8.946, 6.323, 14.364], [2.172, 1.406, 14.544], [5.505, 2.015, 15.286], [2.35, 5.884, 16.742], [0.72, 5.29, 14.325], [10.416, 2.737, 18.026]]}, "run_times": ["melt and quench of 2 cells with the learned potential PET-MAD, 64 runs (154 atoms): 1,945 to 4,539 s each on 4 vCPUs (AMD EPYC, Intel Xeon).", "r²SCAN relaxation in VASP, 128 runs (154 atoms): 628 to 22,147 s each on 16 vCPUs (AMD EPYC, Intel Xeon).", "HSE06 single point in VASP, 4 runs (154 atoms): 990 to 1,889 s each on 16 vCPUs (AMD EPYC)."]}